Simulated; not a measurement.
{"what": "The passage of one H₂ molecule from the gas through monolayer 1H-MoS₂ with a vacancy of one Mo and three of its S neighbours (cut from the upper face).", "series": ["Gases through monolayer 1H-MoS₂ with a vacancy of one Mo and three of its S neighbours (cut from the upper face) (the gas changes)", "H₂ through openings in monolayer 1H-MoS₂ (the opening changes)"], "method": "Plane-wave PAW DFT in VASP 6.6.1, with Gaussian smearing of 0.01 eV, and a correction of the energy for the cell's dipole. Structures, and every value that names no other method, are from r²SCAN+rVV10 on Γ alone, at its own lattice constant. Structures, paths and vibrations are on quicker settings (450 eV, coarser grids and softer datasets), and the values under energies are single points at 500 eV. At each minimum and top the next lower total moment was tried too. So was the next higher, if the free guest and the empty sheet have that much, if moments were opposed, or if the gap for turning a spin was under 1.2 eV. Where a low-lying state had two or more unpaired electrons on separate atoms, one start with those opposed was tried as well. The values of HSE06+D3(BJ), rev-vdW-DF2, RPBE+D3(0) are single points at those structures, from r²SCAN+rVV10's lowest spin state and any of another total within 0.4 eV, and not their own minima or saddles. D3 is added by the library dftd3, with no three-body term. Each value under energies includes the change that r²SCAN+rVV10 gave on a shifted 2×2 k-mesh. The periodic cell is neutral, with one guest, and the sheet free-standing, with no substrate or field. Spin is collinear, with no spin–orbit coupling. Energies are static, with no zero-point or thermal terms, except where they say so.", "search": "The learned potential PET-MAD-S 1.6 proposed the structures. It relaxed the gas from 36 random places and turns within the sheet, each at a fixed height and within 2.0 Å of the defect's middle, and from ten above it. From 4 of the lowest of those in which the gas and the sheet stayed whole, it pulled the gas out to both sides, which gave no whole way through. For its well, r²SCAN+rVV10 also relaxed the gas from just over that middle, in two turns. Minima were relaxed in r²SCAN+rVV10 with every atom free and the cell fixed. No way was tried on which the gas comes out in pieces or changes atoms with the sheet, and reactions weren't searched for, so a lower route or minimum may exist.", "lab_check": "This kind missed four of its five marks against measurements, in r²SCAN+rVV10, one of them only for want of two rates. The barriers out of bilayer silica's cage for Ar, Kr and Xe are 1% under, 11% over and 22% over those that we infer from release temperatures on Ru (Zhong et al., Adv. Funct. Mater. 29, 1806583), so their rise from Ar to Xe is 57% too steep. Ten wells on graphene are 19% deeper in all than values scaled from graphite's, and neon's twice as deep. Three wells' heights are within 4%. Of twelve measured limits on rates through perfect sheets, ten are met, and for two we have no rate. We found no measured barrier for a known vacancy, boundary or hole, so those are unchecked.", "known_errors": "The search can miss a lower path or minimum. Eight random cases were searched again, harder and from another seed: seven gave the same within 2 meV, and one a top 16% higher. In cells 1.8 times as large, three cases on graphene and h-BN had tops and wells within 7%. The other functionals are at the main one's lattice constant, so part of their spread is strain. In graphene and h-BN, RPBE gains about 0.8 eV for each Å by which the sheet's bonds lengthen in all, which can be most of a low barrier, and rev-vdW-DF2 a third of that. On the chalcogenides that turns the relaxations' noise into up to 0.01 eV, or all of helium's well. ", "definitions": "Energies count from the free, relaxed gas and the empty sheet, unless they say otherwise. The path runs from above the sheet to below it. A height is that of the gas's centre of mass over the sheet's middle plane, as that lies about the opening. A well is a minimum in which the gas is whole, and none of its atoms lies within 1.2 times their covalent radii's sum of one of the sheet's. A minimum that fails that test counts as bonded, but for a noble gas's. The energy that is simply called the well's is that of the lowest before the path's first hump, or where the faces are alike, of any deeper one after its last, whose mirror image would come first. One within the opening is any between the first and last humps, and can lie outside the sheet. The contacts are the shortest, and the tightest for the atoms' covalent radii, and needn't be whole shells. An element's widening is the mean move, away from the gas and within the sheet's plane, of its atom that is nearest to the gas and any up to 0.3 Å further. A tilt is the angle of the molecule's axis from the upward normal.", "empty_sheet": {"cell": "Mo26S51", "lattice_constant_A": 3.176, "faces_are_alike": false, "widest_straight_channel_radius_to_the_nuclei_A": 1.73, "cell_moment_muB": 0, "gap_between_the_cells_levels_at_Γ_eV": {"r²SCAN+rVV10": 0.98, "HSE06+D3(BJ)": 1.43}, "about": "It was relaxed from the lowest form that an earlier search, in our DFT code, had found from starts near the plain cut. One whose atoms have hopped to other sites could be lower.", "largest_move_as_the_opening_relaxed_A": 2.44, "rebuilt": "The form that is used here has moved one S from a height of -1.6 to 0.8 Å."}, "free_gas": {"bonds_A": ["H–H 0.742"], "moment_muB": 0}, "outcome": "There is no barrier to give, as the learned potential found no way on which the gas came through whole and left the sheet's atoms in their places. DFT didn't test that. The search met a minimum in which the gas has bonded to the sheet, 0.19 eV over the free gas in r²SCAN+rVV10, which includes any change in the sheet's own form. The barrier to that wasn't calculated.", "energies": {"well_over_the_free_gas_eV": {"r²SCAN+rVV10": -0.065, "HSE06+D3(BJ)": -0.112, "rev-vdW-DF2": -0.067, "RPBE+D3(0)": -0.081}, "bonded_minimum_over_the_free_gas_eV": {"r²SCAN+rVV10": 0.191, "HSE06+D3(BJ)": 0.037, "rev-vdW-DF2": 0.235, "RPBE+D3(0)": 0.234}}, "agreement": {"well_over_the_free_gas": "The 4 functionals span 0.047 eV (72% of r²SCAN+rVV10's value), and agree on the sign."}, "well": {"height_A": 3.26, "from_the_axis_A": 1.78, "tilt_degrees": 81, "own_bonds_A": ["H–H 0.745"], "closest_contacts_A": ["H to S 3.25", "H to Mo 3.74", "H to S 3.34", "H to Mo 3.93", "H to S 3.52", "H to S 3.53"], "bader_charge_e": 0.0, "largest_move_of_a_sheet_atom_A": 0.01, "cell_moment_muB": 0, "gap_between_the_cells_levels_at_Γ_eV": {"r²SCAN+rVV10": 0.99, "HSE06+D3(BJ)": 1.44}}, "bonded_minimum": {"height_A": 1.45, "from_the_axis_A": 2.02, "tilt_degrees": 86, "own_bonds_A": ["H–H 0.789"], "closest_contacts_A": ["H to Mo 2.02", "H to Mo 2.03"], "bader_charge_e": 0.0, "largest_move_of_a_sheet_atom_A": 0.19, "cell_moment_muB": 0, "gap_between_the_cells_levels_at_Γ_eV": {"r²SCAN+rVV10": 0.92, "HSE06+D3(BJ)": 1.37}}, "structures": {"about": "Cartesian positions in Å, from r²SCAN+rVV10, of the guest and then of 24 of the sheet's atoms about its way.", "cell": [[14.29, 8.25, 0.0], [-14.29, 8.25, 0.0], [0.0, 0.0, 17.0]], "empty": ["Mo 3.17 0.05 -0.02", "S 4.70 -0.86 1.54", "Mo -4.74 2.74 -0.04", "S -3.02 1.74 1.44", "S -3.20 1.85 -1.70", "S 1.17 -0.68 0.84", "Mo -1.60 2.76 -0.20", "S 0.07 1.60 -1.21", "S -1.56 4.50 1.46", "S -1.61 4.60 -1.67", "Mo 1.65 2.79 -0.08", "S 3.13 1.86 1.54", "S 3.20 1.81 -1.62", "Mo 0.01 5.46 -0.07", "S 1.57 4.57 1.51", "S 1.64 4.57 -1.63", "Mo -1.59 -2.82 -0.08", "S -0.04 -3.64 1.54", "S 0.04 -3.68 -1.62", "Mo 1.54 -2.77 -0.02", "S -4.68 -0.89 1.46", "S -4.79 -0.90 -1.67", "Mo -3.19 0.00 -0.20", "S -1.35 -0.86 -1.21"], "well": ["H -0.33 1.84 3.40", "H 0.40 1.73 3.29", "Mo 3.17 0.05 -0.02", "S 4.71 -0.86 1.54", "Mo -4.75 2.74 -0.04", "S -3.02 1.75 1.44", "S -3.21 1.85 -1.70", "S 1.17 -0.68 0.83", "Mo -1.60 2.77 -0.20", "S 0.07 1.60 -1.20", "S -1.57 4.50 1.46", "S -1.61 4.60 -1.67", "Mo 1.65 2.79 -0.08", "S 3.14 1.86 1.54", "S 3.20 1.81 -1.62", "Mo 0.01 5.46 -0.07", "S 1.57 4.56 1.51", "S 1.64 4.57 -1.62", "Mo -1.59 -2.82 -0.08", "S -0.04 -3.64 1.54", "S 0.04 -3.68 -1.62", "Mo 1.54 -2.77 -0.02", "S -4.68 -0.89 1.46", "S -4.80 -0.90 -1.67", "Mo -3.20 0.00 -0.20", "S -1.35 -0.86 -1.22"], "bonded_minimum": ["H -1.75 -1.46 1.57", "H -0.97 -1.52 1.52", "Mo 3.18 0.06 -0.02", "S 4.72 -0.84 1.55", "Mo -4.74 2.74 -0.08", "S -3.00 1.75 1.40", "S -3.22 1.87 -1.77", "S 1.21 -0.66 0.92", "Mo -1.60 2.77 -0.25", "S 0.07 1.58 -1.22", "S -1.57 4.49 1.41", "S -1.62 4.62 -1.71", "Mo 1.64 2.78 -0.10", "S 3.14 1.88 1.53", "S 3.21 1.80 -1.63", "Mo 0.00 5.46 -0.10", "S 1.56 4.56 1.49", "S 1.64 4.57 -1.65", "Mo -1.58 -2.84 0.11", "S 0.01 -3.77 1.63", "S 0.01 -3.64 -1.51", "Mo 1.53 -2.77 0.08", "S -4.66 -0.84 1.42", "S -4.81 -0.92 -1.69", "Mo -3.19 0.05 -0.28", "S -1.38 -0.89 -1.24"]}, "run_times": ["r²SCAN+rVV10 relaxations of the perfect sheet's unit in VASP, at eight lattice constants (3 atoms): 1,317 s on 8 vCPUs (AMD EPYC).", "r²SCAN+rVV10 relaxation in VASP, with any trials of other spin states, 6 runs (77 to 79 atoms): 668 to 3,082 s each on 32 vCPUs (AMD EPYC, Intel Xeon).", "r²SCAN+rVV10 relaxation in VASP, with any trials of other spin states (2 atoms): 126 s on 8 vCPUs (AMD EPYC).", "a search for resting places and paths, by the learned potential PET-MAD-S 1.6 (79 atoms): 617 s on 8 vCPUs (AMD EPYC).", "single points in VASP, with any trials of other spin states, by r²SCAN+rVV10, rev-vdW-DF2, RPBE+D3(0), 3 runs (77 to 79 atoms): 5,140 to 7,015 s each on 16 vCPUs (Intel Xeon).", "single points in VASP, with any trials of other spin states, by r²SCAN+rVV10, HSE06+D3(BJ), 3 runs (77 to 79 atoms): 2,156 to 3,244 s each on 32 vCPUs (AMD EPYC).", "the guest's vibrations by finite differences, in r²SCAN+rVV10, in VASP (2 atoms): 444 s on 8 vCPUs (Intel Xeon).", "single points in VASP, with any trials of other spin states, by r²SCAN+rVV10, rev-vdW-DF2, RPBE+D3(0) (2 atoms): 222 s on 8 vCPUs (AMD EPYC).", "single points in VASP, with any trials of other spin states, by r²SCAN+rVV10, HSE06+D3(BJ) (2 atoms): 171 s on 8 vCPUs (AMD EPYC).", "single points in VASP, with any trials of other spin states, by r²SCAN+rVV10 (2 atoms): 59 s on 8 vCPUs (Intel Xeon)."]}